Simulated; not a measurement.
{"formula": "Nd2Ti2O5S2", "space_group": "I4/mmm", "property": "point defect", "of": {"defect": "Nb on Ti's site"}, "method": {"name": "r²SCAN supercell at one k-point, searched from several starting structures in PBEsol, relaxed in VASP, given its energies by single points in our DFT code, corrected for its size, and set against HSE06's band edges", "program": "VASP 6.6.1 for the supercells' structures, with our DFT code for their energies, our DFT code for the band edges and the permittivity, and pydefect 0.10.1 for the correction", "known_error": "Twenty donors' levels were 0.15 eV from measured ones on average, but the seven deeper than 0.1 eV were 0.4 off and the worst 1.4; formation energies were 0.5 eV off for Schottky and Frenkel pairs, nearly all in halides, and a like calculation of neutral oxygen vacancies was 0.8 eV off. All those tests but the oxygen vacancies' had VASP's energies for the supercells, and not our DFT code's. The cells weren't relaxed again in our DFT code, which would usually change the energies only slightly."}, "notes": ["Charges from +1 to −1 were calculated, in a supercell of 99 atoms whose images lie 11.5 Å apart. There, at one mean-value k-point, away from Γ, VASP relaxed ten defect structures with PBEsol, and then, with r²SCAN, the best at each charge that the defect held. A relaxation stops, often at its first step in the second functional, once it is predicted to gain under 4 meV more in the first or 8 meV in the second, and that gain is counted. One that runs out of steps may have up to 50 meV left. The size correction (after Kumagai and Oba) uses a static permittivity of 24 to 117 by axis.", "Aligned by the mean electrostatic potential, HSE06's valence-band top lies 0.37 eV below r²SCAN's, and its conduction-band bottom 0.45 eV above r²SCAN's, whose gap is 1.20 eV with the supercell's settings. The 4f electrons of Nd are held in the core, so any band edge, level or trapping that they would bring is left out. Unless it is said below, a deep level stays put while those edges move, so its depth changes by that edge's shift.", "Only the nearest neighbours are listed, so longer bonds may be left out.", "The remaining notes are on the crystal's structure and ground state.", "Nd is calculated as trivalent, with its 4f electrons held in the core, so their moment and levels are left out. Its PAW file is pslibrary's, regenerated with an added f projector that was set by agreement with VASP.", "The gap in r²SCAN is typically 20 to 30% too narrow, by our tests."], "caution": "Some of these results are doubtful; see the notes after them.", "values": {"host_band_gap_eV": 2.03, "stable_charges": [1, 0], "further_charges_may_be_stable": true, "transition_levels": [{"charges": "+1/0", "above_valence_band_eV": 2.02, "below_conduction_band_eV": 0.0, "kind": "shallow donor"}], "formation_energy_with_fermi_level_at_valence_band_top_eV": {"+1": -1.52, "0": 0.51}, "formation_energy_with_fermi_level_in_mid_gap_eV": -0.5, "growth_for_these_energies": {"favours_the_defect": "most", "chemical_potentials_from_elements_at_0_K_eV": {"Nb": -1.31, "Ti": -2.56}, "in_equilibrium_with": ["solid Nd₂Ti₄O₁₁ from the Materials Project", "solid NdNbO₄ from the Materials Project", "solid Nd₆Nb₅S₁₆ from the Materials Project", "solid Nd₂Ti₂O₇ from the Materials Project"]}}, "structure": {"cell": {"a": 3.847, "c": 23.306}, "sites": [["Nd", "4e", 0, 0, 0.3349], ["Ti", "4e", 0, 0, 0.0769], ["O", "2a", 0, 0, 0], ["O", "8g", 0, 0.5, 0.0958], ["S", "4e", 0, 0, 0.2032]], "relaxed_in": "r²SCAN", "starting_structure": "a measured one from the Crystallography Open Database"}, "ground_state": {"method": "r²SCAN", "program": "our DFT code", "energy_above_hull_meV_per_atom": 0, "magnetic_order_without_4f_moments": "none"}, "notes_on_the_results": {"notes": ["The formation energies and levels are from single points in our DFT code with r²SCAN, at the same k-point, on the structures that VASP relaxed: the perfect cell's and the defect's at charges of +1 and 0. The elements' energies are our DFT code's too, as the chemical potentials are. The structures, the spins, the orbitals that decide which states count and the band masses are VASP's. So are r²SCAN's own gap and band edges above. Our DFT code holds the 4f electrons of Nd in the core too, with an f projector that was set by agreement with VASP.", "The level (+1/0) is shallow: no deeper state of its electron was found by a search that began in PBEsol, and a hydrogen-like model with a calculated band mass of 0.89 free-electron masses binds it by under 0.01 eV.", "At a charge of +1, it has 5 O at 1.84 to 2.00 Å, where Ti had 5 O at 1.79 to 1.97 Å.", "Where Nb has a partly filled d or f shell, its levels are less sure, since r²SCAN misplaces such a shell. At a charge of −1 the extra electrons spread widely from each of the search's usual starting structures that settled in PBEsol, whose conduction band lies too low. So four distorted starting structures were relaxed again at a k-point where that band lies 0.41 eV higher. None gave a settled structure with those electrons localised in the gap. A DX centre isn't ruled out.", "O₂ is taken as no richer than at 1000 K and 1 bar, and all else is at 0 K. With the Fermi level less than 1.52 eV above the valence-band top its energy is below zero, so it would form until it had pushed the Fermi level back."]}, "run_times": {"this_property": ["Our DFT code, r²SCAN single point (11 atoms, 49 k-points): 8 s on 4 vCPUs (Intel Xeon).", "Our DFT code, HSE06 single point with band energies (11 atoms, 147 k-points, bands at 2 k-points): 2.1 min on 16 vCPUs (Intel Xeon).", "Our DFT code, r²SCAN single point with band energies (11 atoms, 144 k-points, bands at 4 k-points): 9 s on 4 vCPUs (Intel Xeon).", "Our DFT code, r²SCAN DFPT Γ-point phonons, permittivity and Born charges with their ground state (11 atoms, 128 k-points, 512-point k-mesh for the field's response in a reduced basis, 1,536-point k-mesh for the sum of the electric susceptibility): 11 min on 16 vCPUs (AMD EPYC).", "pydefect, finite-size charge corrections, 12 runs: 2 to 3 s each on 4 vCPUs, summing to 26 s.", "Our DFT code, r²SCAN single point, 3 runs (99 atoms, 1 k-point): from 15 s (charged cell) to 48 s (spin-polarised) on 16 vCPUs (Intel Xeon), summing to 81 s.", "Its runs, timed or not, include those on the perfect crystal, and any on an element, but not those behind its hull of competing phases."]}}